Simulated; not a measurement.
{"formula": "Mo2Sb2O11", "space_group": "R-3m", "property": "electronic permittivity and Born charges", "method": {"name": "HSE06 perturbation theory, with the ions held, on the structure from r²SCAN+rVV10", "program": "dft", "known_error": "In our tests of HSE06 on 19 crystals without moments, the electronic permittivity was typically 2% from the measured one, and at worst 35% too low."}, "notes": ["The indices and the reflectance, at normal incidence, hold well below the gap and above the vibrations, and the polarisability is by Clausius and Mossotti's relation. A single permittivity is a mean over directions, and the single index and the reflectance follow from the mean electronic permittivity. The principal indices are listed lowest first, and the birefringence is their spread.", "Tensors have x along a and y in the plane of a and b, and a Born tensor is that of the atom at its site's listed position, with a row for each direction of the field. An element's sites are numbered in the structure's order.", "The values leave out spin–orbit coupling.", "The remaining notes are on the crystal's structure and ground state.", "The gap in r²SCAN+rVV10 is typically 20 to 30% too narrow, by our tests."], "caution": "Some of these results are doubtful; see the notes after them.", "values": {"electronic_permittivity": 3.41, "refractive_index": 1.85, "principal_refractive_indices": [1.792, 1.873, 1.873], "birefringence": 0.081, "reflectance_below_the_gap": 0.088, "electronic_polarisability_Å3_per_formula_unit": 23.9, "electronic_permittivity_tensor": [[3.51, 0, 0], [0, 3.51, 0], [0, 0, 3.21]], "born_charges_e": [{"site": "Mo", "mean": 4.56, "tensor": [[4.86, 0, 0], [0, 4.86, 0], [0, 0, 3.95]]}, {"site": "Sb", "mean": 6.15, "tensor": [[6.41, 0, 0], [0, 6.41, 0], [0, 0, 5.62]]}, {"site": "O1", "mean": -1.2, "tensor": [[-0.6, 0, 0], [0, -0.6, 0], [0, 0, -2.4]]}, {"site": "O2", "mean": -2.02, "tensor": [[-1.36, 0, 0], [0, -2.8, 0.85], [0, 1.09, -1.9]]}, {"site": "O3", "mean": -2.16, "tensor": [[-3.29, 1.33, 1.4], [1.33, -1.75, -0.81], [1.08, -0.63, -1.44]]}]}, "structure": {"cell": {"a": 5.604, "c": 24.797}, "sites": [["Mo", "6c", 0, 0, 0.3858], ["Sb", "6c", 0, 0, 0.1273], ["O", "6c", 0, 0, 0.3174], ["O", "9d", 0.5, 0, 0.5], ["O", "18h", 0.1592, 0.8408, 0.0756]], "relaxed_in": "r²SCAN+rVV10", "starting_structure": "a calculated one from the Open Quantum Materials Database"}, "ground_state": {"method": "r²SCAN+rVV10", "program": "dft", "energy_above_hull_meV_per_atom": 69, "magnetic_order": "none"}, "notes_on_the_results": {"notes": ["The structure's stability wasn't tested in HSE06. In r²SCAN+rVV10 a vibration at Γ is imaginary, at 138i cm⁻¹."]}, "run_times": {"this_property": ["HSE06 single point (15 atoms, 25 k-points): 23 s on 16 vCPUs (Intel Xeon).", "HSE06 DFPT permittivity and Born charges with their ground state (15 atoms, 25 k-points, further k-points of its own for the field's response): 1.7 min on 16 vCPUs (Intel Xeon).", "Together these used 34 vCPU-minutes."]}}